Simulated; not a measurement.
{"property": "adsorption energy", "adsorbate": "HBr", "adsorbate_name": "hydrogen bromide", "adsorbate_formula": "HBr", "surface": "Pt(111), with a quarter layer of O in fcc hollows (2×2)", "series": ["Adsorption of the hydrogen halides on Pt(111), with a quarter layer of O in fcc hollows (2×2), changing the halogen", "Adsorption of HBr on metals with adsorbed O, changing the metal, with its usual cover of O"], "definition": "The energy of the slab with one adsorbate, less those of the relaxed clean slab and the free adsorbate, so that a negative one means binding. It has no zero-point, thermal or spin–orbit term.", "method": "Plane-wave PAW DFT, with a dipole correction and Gaussian smearing of 0.2 eV, extrapolated to none. r²SCAN+rVV10 relaxed the slabs at a cutoff of 570 eV with a shifted 2×2 mesh, and their energies are single points with a Γ-centred 3×3 mesh. rev-vdW-DF2, vdW-DF2 and RPBE each relaxed the lowest structure and its references again, with no search of its own (so a looser form may be lower in it) and with the slab scaled to its own lattice, at 510 eV (570 for vdW-DF2). The free adsorbate is in a box, at Γ with 0.01 eV of smearing. The DFT code's cutoffs are the middle of a smooth edge, and its single points have its search for lower electronic states. The slab's runs have no spin.", "slab": "The slab was cut from the bulk crystal, with 4 atomic layers. The lowest 2 are held at the bulk's places. Its cell has 64 Pt and 4 O, and one adsorbate on one side, which is 0.94 per nm².", "search": "The learned potential PET-MAD with D3 and another learned potential proposed poses from 208 starts and 24 further moves. DFT took a few steps in 12 trials, and went on to relax 5. The search was for the whole molecule, and didn't look for its reactions, whose products may lie much lower. Starts were put in contact, so a barrier may lie between the gas and a structure here.", "known_errors": "This sort of face wasn't checked against measurements. On others r²SCAN+rVV10 mostly bound small adsorbates too strongly, with mean errors of 23% for atoms, radicals and CO on bare metals, 31% for other molecules there and 41% on bare conducting compounds. Against the RPA on its own structures, on Cu, Ru, Mo and TiN, r²SCAN+rVV10 bound molecules more strongly by 0.42 eV on average (44%, in 38 cases), and atoms and radicals by 0.45 eV (12%, in 17). rev-vdW-DF2 did so by 21% and 13%. In 70 random cases, two searches that were at least as thorough as this one differed by over 0.05 eV in five (by up to 1.2 eV, or about 50%), and in a sixth only one of them found a minimum with the molecule whole. So a lower structure is missed in a few per cent or more. In 25 cases, 1.3 to 2 times the area moved the energy by 0.02 eV on average (1%), and 0.19 at most. On ten metallic faces two more held layers moved CO's and O's energies by 0.06 eV on average (2%), and by 0.13 at most.", "adsorption_energy_eV": {"r²SCAN+rVV10": -0.59, "rev-vdW-DF2": -0.48, "vdW-DF2": -0.33, "RPBE": -0.04}, "agreement": "The 4 functionals agree on the sign. They span 0.55 eV, or 93% of r²SCAN+rVV10's value.", "lower_product_from_another_start": {"about": "So in r²SCAN+rVV10 the whole adsorbate is at best metastable. The barrier to this wasn't calculated and may be high, and other products may lie lower.", "binding": "It is split into Br (bonded to the surface's Pt) and H (bonded to the surface's O). Within the adsorbate 1 Br–H bond opened. Within the slab 1 Pt–O bond opened.", "energy_from_the_same_zero_eV": {"r²SCAN+rVV10": -1.32, "rev-vdW-DF2": -1.16, "vdW-DF2": -0.9, "RPBE": -0.59}}, "in_r²SCAN+rVV10": {"geometry": {"about": "A bond here is a distance within 0.4 Å of the sum of two covalent radii, or 0.3 Å with H.", "binding": "Its Br is bonded to 1 Pt of the surface. It donates 1 hydrogen bond.", "bonds_to_the_surface": {"adsorbate Br to surface Pt": {"ang": [2.69], "bond_index_ICOBI": [0.18]}}, "hydrogen_bonds_ang": [{"adsorbate Br–H···O": 2.04}], "height_of_its_lowest_Br_over_the_outermost_O_ang": 1.49, "its_most_changed_bonds_free_and_adsorbed_ang": {"Br–H": [[1.418, 1.444]]}, "largest_move_in_the_slab_but_for_H_ang": {"Pt": 0.07}, "shortest_distance_to_its_periodic_images_ang": 9.88}, "parts_of_the_energy_eV": {"straining_the_slab": 0.06, "straining_the_adsorbate": 0.01, "joining_the_two_in_those_shapes": -0.66}, "rVV10's_term_within_the_whole_eV": -0.26, "bader_charges_e": {"net_on_the_adsorbate's_atoms": 0.17, "at_its_closest_bonds_before_and_after": {"adsorbate Br": [-0.13, -0.05], "surface Pt": [-0.06, -0.02]}}, "dipole_of_the_free_adsorbate_debye": 0.83, "work_function_clean_and_covered_eV": [5.89, 5.42], "d_band_centre_of_the_clean_site_from_the_fermi_level_eV": {"Pt": -2.42}, "vibrations": {"about": "Harmonic and unscaled. The slab is fixed but for atoms bonded to the adsorbate (unless 6.5 or more times as heavy as their partner), so some modes are partly the slab's. The zero-point change is with all of it fixed. The adsorbed list has only modes with over 12% of their kinetic energy on the adsorbate. Modes against the surface are rough, and those under 100 cm⁻¹ aren't listed.", "free_per_cm": [2640], "adsorbed_per_cm": [2353, 495, 298, 109], "change_of_zero_point_energy_on_adsorption_eV": 0.04}, "structure": {"about": "In Å, from the slab's nearest atom, with z along the outward normal.", "cell_ang": [[11.102, 0.0, 0.0], [-5.551, 9.615, 0.0], [0.0, 0.0, 25.0]], "adsorbate": ["Br 2.56 -1.48 1.48", "H 1.31 -0.76 1.36"], "nearest_atoms_of_the_slab": ["O 0.00 0.00 0.00", "Pt 2.75 -1.59 -1.21", "Pt -0.05 -1.65 -1.19", "Pt 1.40 0.87 -1.19", "O 5.52 0.02 -0.02", "O 2.74 -4.79 -0.02", "Pt 4.09 0.86 -1.18", "Pt 1.30 -3.98 -1.18", "Pt 5.53 -1.65 -1.15", "Pt 4.19 -3.97 -1.15"]}}, "as_the_other_functionals_relaxed_it": {"rev-vdW-DF2": {"lattice_longer_by_percent": 0.7, "bond_from_its_Br_to_Pt_ang": 2.73}, "vdW-DF2": {"lattice_longer_by_percent": 4.9, "binding": "Its Br is near enough to the surface's Pt for a long or partial bond.", "distance_from_its_Br_to_Pt_ang": 3.21}, "RPBE": {"lattice_longer_by_percent": 1.7, "binding": "No atom of it is within bonding distance of the surface, and it has no ordinary hydrogen bond.", "distance_from_its_H_to_O_ang": 2.35}}, "orbital_levels_from_the_vacuum_eV": {"about": "An empty level within 1.2 eV of the vacuum is left out.", "r²SCAN+rVV10": {"free_adsorbate": {"highest_filled": -7.74}}}, "runs_below": "They are those on the slab with its adsorbate, and any that ran out of memory. The references' had like inputs, and are left out with their warnings. The first steps were stopped after six on purpose, which the DFT code can call a failure.", "run_times": ["relaxations with a learned potential, and not DFT (70 atoms): 21 s on one shared H100.", "search for poses with the learned potential PET-MAD-S 1.6.0 and D3 (70 atoms): 591 s on 16 vCPUs (AMD EPYC).", "r²SCAN+rVV10 first steps from several poses in the DFT code, 4 runs (70 atoms): 430 to 1,088 s each on 8 vCPUs (AMD EPYC, Intel Xeon).", "r²SCAN+rVV10 relaxation, 4 runs (70 atoms): 136 to 317 s each on 8 vCPUs (AMD EPYC, Intel Xeon).", "r²SCAN+rVV10 forces at displaced structures, for vibrations, in the DFT code (70 atoms): 942 s on 8 vCPUs (AMD EPYC).", "r²SCAN+rVV10 single point, 2 runs (70 atoms): 945 to 1,289 s each on 8 vCPUs (Intel Xeon).", "rev-vdW-DF2 relaxation, 2 runs (70 atoms): 126 to 215 s each on 8 vCPUs (Intel Xeon).", "rev-vdW-DF2 single point, 2 runs (70 atoms): 131 to 155 s each on 8 vCPUs (Intel Xeon).", "vdW-DF2 relaxation, 2 runs (70 atoms): 342 to 511 s each on 8 vCPUs (Intel Xeon).", "vdW-DF2 single point, 2 runs (70 atoms): 159 to 245 s each on 8 vCPUs (Intel Xeon).", "RPBE relaxation, 2 runs (70 atoms): 133 to 273 s each on 8 vCPUs (AMD EPYC, Intel Xeon).", "RPBE single point, 2 runs (70 atoms): 86 to 177 s each on 8 vCPUs (AMD EPYC, Intel Xeon)."]}